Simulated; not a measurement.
{"formula": "Ca12Au6Al", "space_group": "Im-3", "property": "Mössbauer parameters", "of": {"nucleus": "197Au"}, "method": {"name": "r²SCAN", "program": "dft", "known_error": "Those of linear gold(I) were 11 to 38% too small, and those of square-planar gold(III) up to 1.9 mm/s off, most of all where the measured one is near zero."}, "notes": ["Spin–orbit coupling is left out, which can move the gradients at and beside Au. In our tests it moved some heavy elements' by next to nothing, and Bi's in Bi₂Se₃ by over half.", "The line was fitted to shifts from −1.47 to +2.45 mm/s, so one outside that range may be further off."], "values": {"sites": {"Au": {"isomer_shift_mm_per_s": null, "quadrupole_splitting_mm_per_s": 2.15, "Vzz_1e21_V_per_m2": 19.6, "asymmetry": 0.46, "Vzz_axis": "along ⟨100⟩"}}}, "structure": {"cell": {"a": 10.401}, "sites": [["Ca", "24g", 0, 0.1777, 0.2965], ["Au", "12e", 0.1339, 0, 0.5], ["Al", "2a", 0, 0, 0]], "relaxed_in": "r²SCAN", "starting_structure": "a guess, made by putting other elements into a known structure and scaling its cell"}, "ground_state": {"method": "r²SCAN", "program": "dft", "energy_above_hull_meV_per_atom": 84, "magnetic_order": "none"}, "notes_on_the_results": {"notes": ["The parameters are for atoms at rest. Velocities are for the γ ray of 77.3 keV. The splitting has the sign of eQVzz, for the ground level's tabulated quadrupole moment Q of +547 mb (Stone, IAEA, INDC(NDS)-0833, 2021).", "At Au the isomer shift comes out as +6.96 mm/s.", "By Löwdin's projections in the DFT code, Au's d orbitals hold 9.70 electrons, and dxy + dx²−y² − (dxz + dyz)/2 − dz² is 0.00, with z along the axis of Vzz. These counts move charge from anions to cations, so they compare only between sites with like neighbours, and to about 0.03 electron. A positive imbalance makes Vzz more positive, but uneven p orbitals, which aren't counted, often outweigh it.", "The isomer shift is against a source in Pt, from the density at the nucleus by a straight line that is fitted to the measured shifts of 12 sites. It misses those by nearly a fifth of their range, so the shift isn't given as a value."]}, "run_times": {"this_property": ["r²SCAN single point with electric field gradients (19 atoms, 7×7×7 k-mesh): 50 s on 4 vCPUs (Intel Xeon).", "r²SCAN single point with electric field gradients on a coarser k-mesh as a check (19 atoms, 6×6×6 k-mesh): 72 s on 4 vCPUs (Intel Xeon).", "r²SCAN single point (19 atoms, 6×6×6 k-mesh): 17 s on 16 vCPUs (AMD EPYC).", "Together these used 13 vCPU-minutes."]}}